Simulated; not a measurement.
{"formula": "Y5Al", "space_group": "Cmmm", "property": "relaxed structure and formation energy", "method": {"name": "r²SCAN", "program": "dft", "known_error": "On alloys and other crystals with few anions or none in our tests, it missed measured formation enthalpies by 0.05 eV per atom and volumes by 1.5% on average. Its competing phases and elements may have used any of our builds. Put on one zero, their energies agreed within 0.13 meV per atom in nine of ten, but about one magnetic run in fifty ended in another state."}, "notes": ["A learned potential took the relaxation's first steps, and DFT finished it. No distortion of lower symmetry was looked for, except any that an order of spins or orbitals brings, so the crystal may be unstable against one.", "The hull is built from a list of measured and predicted phases of these elements, in the same method. Most of those were relaxed by a learned potential and then loosely by DFT, which in a few left the potential's cell as it was.", "In our tests the cohesive energies of 22 transition metals missed by 0.4 eV per atom on average, and a compound carries its elements' errors in proportion.", "The states at the Fermi level are averaged over about 0.1 eV.", "A label such as Y1 counts that element's sites, in the structure's order.", "The formation energy is relative to hcp Y (ferromagnetic in r²SCAN, unlike the real metal; the moments lower that metal by about 40 meV per Y atom) and fcc Al."], "caution": "Some of these results are doubtful; see the notes after them.", "structure": {"cell": {"a": 4.843, "b": 15.09, "c": 4.847}, "sites": [["Y", "2a", 0, 0, 0], ["Y", "4i", 0, 0.3356, 0], ["Y", "4j", 0, 0.1552, 0.5], ["Al", "2c", 0.5, 0, 0.5]], "relaxed_in": "r²SCAN", "before_relaxation": {"source": "a calculated one from the Alexandria database", "space_group": "Cmmm", "cell": {"a": 4.816, "b": 15.004, "c": 4.848}, "sites": [["Y", "2a", 0, 0, 0], ["Y", "4i", 0, 0.3357, 0], ["Y", "4j", 0, 0.1588, 0.5], ["Al", "2c", 0.5, 0, 0.5]]}}, "values": {"formation_energy_eV_per_atom": -0.076, "energy_above_hull_meV_per_atom": 92, "cohesive_energy_eV_per_atom": 4.11, "band_gap_eV": 0.0, "states_at_fermi_level_per_eV_per_atom": 1.06, "unenhanced_sommerfeld_coefficient_mJ_per_K2_per_mol_of_atoms": 2.49, "density_g_per_cm3": 4.42, "volume_Å3_per_atom": 29.52, "magnetic_order": "antiferromagnetic", "kind_of_order_is_decided_in_this_method": true, "net_moment_μB_per_formula_unit": 0.0, "dimensions_of_bonding": 3, "is_polar": false, "nearest_neighbours_Å": {"Y–Al": 3.37, "Y–Y": 3.37}, "neighbours": {"Y1": "8 Y (4 at 3.37 and 4 at 3.47 Å) and 4 Al at 3.43 Å [cuboctahedron]", "Y2": "10 Y at 3.43 to 3.64 Å and 2 Al at 3.47 Å [cuboctahedron]", "Y3": "2 Al at 3.37 Å and 10 Y at 3.37 to 3.75 Å [cuboctahedron]", "Al": "12 Y (4 at 3.37, 4 at 3.43 and 4 at 3.47 Å) [cuboctahedron]"}, "lowest_mixture_of_other_formulas": [{"formula": "Y2Al", "space_group": "Pnma", "share_of_atoms": 0.5, "formation_energy_eV_per_atom": -0.336, "structure_is_from": "the Materials Project"}, {"formula": "Y", "share_of_atoms": 0.5}], "energy_above_that_mixture_meV_per_atom": 92}, "notes_on_the_results": {"notes": ["Another structure of this formula, one from Alexandria in space group P4/mmm, lies 43 meV per atom below the crystal. That structure has a formation energy of −0.119 eV per atom and 30.4 Å³ per atom, and is listed with 6 atoms in its primitive cell. On its own mesh of k-points, that structure's gap is zero in r²SCAN.", "DFT often gives a metal weak moments that the real one lacks, so this one's may not be real."]}, "run_times": {"relaxation_and_ground_state": ["The learned potential PET-MAD, first guess at the structure, which DFT may not use (6 atoms): 14 s on 4 vCPUs (AMD EPYC).", "r²SCAN single point, 7 runs (6 atoms): from 9 s (280 k-points, light settings) to 52 s (480 k-points, spin-polarised) on 4 vCPUs (Intel Xeon), summing to 3.4 min.", "r²SCAN single point, 7 runs (spin-polarised): from 12 s (12 atoms, 135 k-points, light settings) to 73 s (12 atoms, 144 k-points, light settings) on 16 vCPUs, summing to 3.4 min.", "r²SCAN relaxation (6 atoms, 216 k-points, spin-polarised, 5 steps): 25 s on 16 vCPUs (Intel Xeon).", "r²SCAN single point with band energies (12 atoms, 240 k-points, bands at 142 k-points, spin-polarised): 42 s on 16 vCPUs (Intel Xeon).", "Together these used 86 vCPU-minutes."]}}